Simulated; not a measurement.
{"formula": "PdIn", "space_group": "Pm-3m", "property": "surface energy and work function", "of": {"face": "(1 0 0)", "termination": "half a plane of Pd, with In at 1.63 Å beneath it as cut"}, "method": {"name": "r²SCAN on a slab", "program": "dft", "known_error": "In our r²SCAN tests, work functions were 0.2 eV too low on average and up to 0.7 (37 faces of 16 crystals), and five elements' mean surface energies within 21% of measurement; compounds' are untested."}, "notes": ["The surface stress is rough: in our test on one face of a metal, it went from 0.8 to 1.9 N/m with the mesh and the thickness.", "The cut leaves half of one plane on each side, and a face that ends in a whole plane can have very different values.", "The cut breaks 37.5 Pd–In (2.83 Å), 18.7 Pd–Pd (3.27 Å) and 9.4 In–In (3.27 Å) bonds per nm², for the two new faces together.", "The slab is bare and stoichiometric. A learned potential (PET-OMat) chose its cut and starting positions, from which r²SCAN relaxed it. A reconstruction may have been missed, and no other thickness was tried.", "The remaining notes are on the crystal's structure and ground state.", "A real form can lie above another if it is made at high pressure or temperature. DFT can also misrank two forms, as r²SCAN puts rutile above anatase, and hcp Co above bcc."], "caution": "The crystal's structure or ground state is in some doubt; see the notes after the results.", "structure": {"cell": {"a": 3.267}, "sites": [["Pd", "1a", 0, 0, 0], ["In", "1b", 0.5, 0.5, 0.5]], "relaxed_in": "r²SCAN", "starting_structure": "a calculated one from the Materials Project", "slab": {"atoms": 20, "thickness_A": 16.3, "surface_cell": {"a": 3.27, "b": 6.53, "gamma": 90.0}}}, "values": {"surface_energy_J_per_m2": 1.28, "work_function_eV": 4.49, "tensile_surface_stress_averaged_over_directions_N_per_m": 0.3, "outer_atoms_move_out_from_slab_middle_A": {"Pd": -0.35}}, "ground_state": {"method": "r²SCAN", "program": "dft", "energy_above_hull_meV_per_atom": 6, "magnetic_order": "none"}, "notes_on_the_results": {"notes": ["Another cut of this face gives 1.37 J/m², as the mean of its two sides.", "Another cut of this face gives 1.25 J/m².", "The remaining notes are on the crystal's structure and ground state.", "Another structure of this formula, one built by analogy with a form of PdAl, in space group P2_13, lies 6 meV per atom below the crystal."]}, "run_times": {"this_property": ["The learned potential PET-OMat, screening and relaxations of candidate slabs, 3 runs (at most 112 atoms): from 18 s (1 face) to 42 s (7 faces) on 16 vCPUs, summing to 85 s.", "r²SCAN relaxation in a fixed cell, 6 runs (cell with vacuum): from 23 s (10 atoms, 144 k-points, 4 steps) to 96 s (32 atoms, 40 k-points, 4 steps) on 16 vCPUs, summing to 5.3 min.", "r²SCAN single point, 4 runs (cell with vacuum): from 11 s (14 atoms, 204 k-points) to 49 s (32 atoms, 84 k-points) on 16 vCPUs (AMD EPYC), summing to 2.0 min.", "r²SCAN single point, 8 runs: from 4 s (2 atoms, 5,780 k-points) to 35 s (4 atoms, 2,940 k-points) on 4 vCPUs (AMD EPYC), summing to 2.3 min.", "Together these used 2.5 vCPU-hours.", "These runs were for 6 cuts of its faces together."]}}